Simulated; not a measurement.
{"formula": "AuScGeS3", "space_group": "Cmcm", "property": "band gap under pressure", "method": {"name": "r²SCAN, from cells of slightly less and more volume with the shape and atoms relaxed, at 0 K", "program": "dft", "known_error": "In our tests of r²SCAN on nine mostly stiff crystals without moments, the gap's dE/d ln V was on average 1.0 eV from the measured one and its dE/dP 7 meV per GPa, though a soft crystal's error per GPa can be many times that."}, "notes": ["The slopes leave out spin–orbit coupling, which can change them."], "caution": "Some of these results are doubtful; see the notes after them.", "values": {"gap_slope_with_pressure_meV_per_GPa": null, "gap_slope_with_log_volume_eV": null, "least_direct_gap_slope_with_log_volume_eV": 2.82, "hydrostatic_bulk_modulus_GPa": 52.6}, "structure": {"cell": {"a": 3.738, "b": 13.53, "c": 9.896}, "sites": [["Au", "4c", 0, 0.3355, 0.25], ["Sc", "4a", 0, 0, 0], ["Ge", "4c", 0, 0.6799, 0.25], ["S", "4c", 0, 0.0563, 0.25], ["S", "8f", 0, 0.3688, 0.0187]], "relaxed_in": "r²SCAN", "starting_structure": "a calculated one from the Open Quantum Materials Database"}, "ground_state": {"method": "r²SCAN", "program": "dft", "energy_above_hull_meV_per_atom": 96, "band_gap_eV": 0.76, "band_gap_with_spin_orbit_eV": 0.72, "magnetic_order": "none"}, "notes_on_the_results": {"notes": ["With 2% less and more volume (steps of 0.02 in ln V), and the shape and atoms relaxed, the pressure changes by +1.11 and −1.00 GPa, which is a bulk modulus of 52.6 GPa. Each 1% of volume changes a by 0.30%, b by 0.56% and c by 0.14%.", "The r²SCAN gap changes by −79 meV when squeezed and by +69 meV when stretched. Those make no single slope, as the bottom of the conduction bands moves to another k-point when squeezed. The squeezed side alone gives a dE/d ln V of 3.93 eV and the stretched side 3.44, and neither counts as a result.", "The least direct gap changes by −57 meV when squeezed and by +55 meV when stretched, so its dE/d ln V is 2.82 eV and its dE/dP is −53.7 meV per GPa.", "The remaining notes are on the crystal's structure and ground state.", "At its size, the gap in r²SCAN is typically 20 to 40% too narrow, by our tests, and can be under half the real one."]}, "run_times": {"this_property": ["r²SCAN relaxation in a fixed cell, 6 runs (12 atoms, 160 k-points): from 10 s (2 steps) to 19 s (5 steps) on 16 vCPUs, summing to 81 s.", "r²SCAN single point with band energies, 3 runs (12 atoms, bands at 28 k-points): from 15 s (120 k-points) to 17 s (96 k-points) on 4 vCPUs (AMD EPYC), summing to 47 s.", "Together these used 25 vCPU-minutes."]}}